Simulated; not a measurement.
{"formula": "Cd2Ru(CN)6", "space_group": "P-31m", "property": "Bader charges", "method": {"name": "r²SCAN, with Bader's analysis of the density", "program": "our DFT code", "known_error": "In our tests on over 100 crystals, our DFT code's and VASP's mean charges of an element differed by 0.01 e in the median, and by about 0.3 e at most, in perchlorates, where our DFT code's match a calculation with all the electrons."}, "notes": ["A Bader charge is not an oxidation state: in a salt it's usually smaller, and in an alloy it also counts how the atoms share the space.", "Our own script averages the atoms' charges, and gives any maximum of the density on a bond between two like atoms of a non-metal or metalloid to those atoms.", "The remaining notes are on the crystal's structure and ground state.", "The gap in r²SCAN is typically 20 to 30% too narrow, by our tests."], "values": {"mean_charges_e": {"Cd": 1.39, "Ru": 1.11, "C": 0.88, "N": -1.53}, "mean_basin_volumes_Å3": {"Cd": 15.2, "Ru": 12.8, "C": 11.2, "N": 19.0}}, "structure": {"cell": {"a": 6.355, "c": 6.623}, "sites": [["Cd", "2c", "1/3", "2/3", 0], ["Ru", "1b", 0, 0, 0.5], ["C", "6k", 0.2494, 0, 0.3155], ["N", "6k", 0.3846, 0, 0.1949]], "relaxed_in": "r²SCAN", "starting_structure": "a calculated one from the Open Quantum Materials Database"}, "ground_state": {"method": "r²SCAN", "program": "our DFT code", "energy_above_hull_meV_per_atom": 133, "magnetic_order": "none"}, "notes_on_the_results": {"notes": ["The basins leave out 3% of the cell, where the density is under 0.001 electrons per bohr³."]}, "run_times": {"this_property": ["Our DFT code, r²SCAN single point with Bader charges (15 atoms, 192 k-points): 26 s on 4 vCPUs (AMD EPYC)."]}}